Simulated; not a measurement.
{"formula": "SnAsTe3", "space_group": "R3m", "property": "electric field gradients and quadrupole couplings", "method": {"name": "r²SCAN+rVV10", "program": "dft", "known_error": "In our tests on 74 crystals, 83 quadrupole couplings of various elements lay typically 10% from the measured ones, and within 25% four times in five, though small ones can be far off."}, "notes": ["Spin–orbit coupling is left out, which can move the gradients at and beside Sn and Te. In our tests it moved some heavy elements' by next to nothing, and Bi's in Bi₂Se₃ by over half."], "caution": "Some of these results are doubtful; see the notes after them.", "values": {"sites": null}, "structure": {"cell": {"a": 4.131, "c": 30.296}, "sites": [["Sn", "3a", 0, 0, 0], ["As", "3a", 0, 0, 0.2061], ["Te", "3a", 0, 0, 0.3897], ["Te", "3a", 0, 0, 0.5995], ["Te", "3a", 0, 0, 0.8213]], "relaxed_in": "r²SCAN+rVV10", "starting_structure": "a calculated one, made by putting other elements into a structure from the Materials Project or the Crystallography Open Database and relaxing it with the learned potential PET-OMat"}, "ground_state": {"method": "r²SCAN+rVV10", "program": "dft", "energy_above_hull_meV_per_atom": 26, "magnetic_order": "none"}, "notes_on_the_results": {"notes": ["The gradients are for atoms at rest. Vzz is the tensor's principal value of largest size, in 10²¹ V/m², and η its asymmetry. C_Q is the size of eQVzz/h, for ⁷⁵As, which has spin 3/2 and Q = +311 mb (Stone, IAEA, INDC(NDS)-0833, 2021). A site's number counts its element's sites in the structure's order. None is given as a value, since a gradient at As didn't settle.", "The gradient at As didn't settle, since its Vzz of about −0.04 changes by 0.07 on a coarser mesh of k-points.", "Vzz at other sites: Sn +0.79, Te1 +6.93, Te2 +8.15, Te3 −8.48.", "At another element's site that isn't called unsure, a coarser mesh of k-points may change the gradient by up to a quarter, or by 0.04 × 10²¹ V/m² where it is small."]}, "run_times": {"this_property": ["r²SCAN+rVV10 single point with electric field gradients, 2 runs (5 atoms): 14 s (1,600 k-points) and 32 s (3,267 k-points) on 16 vCPUs."]}}